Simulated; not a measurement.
{"formula": "V4W5Cr", "space_group": "P4/mmm", "property": "optical response and colour of a metal", "method": {"name": "r²SCAN", "program": "dft", "known_error": "In our tests on 21 metals, its reflectance near 633 nm missed the measured one by 4 percentage points in the median, but by 19 to 28 in copper, TiN and AuAl₂, and in an earlier test by 38 in VN."}, "notes": ["The spectrum is that of independent particles, without local fields or spin–orbit coupling. The free electrons' damping isn't calculated, but taken as 0.1 eV. The transitions between bands are smeared by 0.1 eV, and their lifetimes, which would smooth peaks and dips, are left out.", "A reflectance is a flat surface's at normal incidence, and the colour is that of its mirror reflection in daylight. They and ε are means over polarisations. The film is free-standing and has that mean ε, and the sunlight is AM1.5G. The sphere is far smaller than the wavelength, and a value for a range is a mean over photon energy.", "The lowest plasmon is taken as the first energy at which ε₁ rises through zero with an ε₂ under 2, or under 5 if that zero is sharp. The strongest peak of energy loss can lie far higher. Over 8 eV ε₁ often grazes zero, so the plasmon can be many eV wide, and another zero could have counted. Its energy hasn't been tested against measurement.", "The remaining notes are on the crystal's structure and ground state.", "r²SCAN puts the magnetic metals Cr, Fe and Co too low in energy beside many of their compounds, so one that has been made can seem unstable, most of all where that element is among its competing phases."], "values": {"unscreened_plasma_energy_of_free_electrons_eV": 6.82, "least_unscreened_plasma_energy_over_polarisations_eV": 6.19, "polarisation_of_plasmon_and_onset": "across c", "lowest_plasmon_eV": 12.19, "interband_onset_eV": null, "reflectance_percent": {"450 nm": 55, "550 nm": 56, "633 nm": 57, "650 nm": 57}, "permittivity_at_633_nm": {"ε1": 1.3, "ε2": 26}, "interband_ε2": {"0.5 eV": 46, "0.75 eV": 29, "1 eV": 33, "1.25 eV": 33, "1.5 eV": 28, "2 eV": 26, "3 eV": 21, "5 eV": 24}, "colour_CIELAB": {"L*": 80, "a*": 0, "b*": 1, "C*": 1}, "sunlight_absorbed_by_an_opaque_piece_percent": 36, "daylight_through_a_10_nm_film_percent": 17, "width_of_hyperbolic_range_eV": 0.0, "absorption_of_a_small_sphere_in_water_um2_per_um3": {"400 to 700 nm": 11, "700 to 1350 nm": 4.4}, "mean_interband_ε2_from_800_to_2500_nm": 33}, "structure": {"cell": {"a": 3.052, "c": 15.302}, "sites": [["V", "2g", 0, 0, 0.1006], ["V", "2g", 0, 0, 0.3013], ["W", "1c", 0.5, 0.5, 0], ["W", "2h", 0.5, 0.5, 0.2018], ["W", "2h", 0.5, 0.5, 0.403], ["Cr", "1b", 0, 0, 0.5]], "relaxed_in": "r²SCAN", "starting_structure": "a calculated one from the Alexandria database"}, "ground_state": {"method": "r²SCAN", "program": "dft", "energy_above_hull_meV_per_atom": 35, "magnetic_order": "none"}, "notes_on_the_results": {"notes": ["The free electrons' plasma energy is 6.82 eV (7.1 across c and 6.2 along c). The plasmon is given for light polarised across c, where the crystal conducts best. That polarisation's ε₁ first rises through zero at 1.82 eV, but with an ε₂ of 26 that is too damped to count as a plasmon. The lowest zero that is sharp, or has little loss, is the plasmon at 12.19 eV.", "Up to 8 eV, the mean ε₂ of the transitions between bands has a local peak of 25 at 5.0 eV. For light polarised across c, the ε₂ of the transitions between bands is already over 1 at 0.3 eV, the lowest energy that is looked at, so no onset is given. A clear window, in which it stays under 1 just above the plasmon, is looked for only where the plasmon lies under 5 eV.", "Between 0.5 and 5 eV, a small sphere of it in water absorbs with its most prominent peak at 4.48 eV, where its cross-section for each volume is 28 μm² per μm³ and ε is −1.0 + 17i. The sphere's plasmon needs ε₁ near −3.5 and a small ε₂.", "From 3.49 eV to 3.61 eV, ε₁ is negative for one polarisation and positive for another. But to count as hyperbolic it has to be larger in size than ε₂ in both, and no such range is 0.05 eV wide. Within that stretch it comes nearest at 3.57 eV, where ε is −0.32 + 21i across c and 0.33 + 22i along c."]}, "run_times": {"this_property": ["r²SCAN single point with independent-particle optics (10 atoms, 392 k-points, 165 bands, k·p interpolation between the k-points): 3.7 min on 4 vCPUs (AMD EPYC)."]}}